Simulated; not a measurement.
{"series": "recombinative desorption, as the crystal changes (reaction: H* + H* → H₂(g); face: (001)-2×1; cover of the other sites: none; site: the two atoms of one dimer; strain: strained by +1.5% in its plane)", "what_changes": "the crystal", "about": "These values are gathered from the members' own records, and the series may have further members that aren't given here. A pair of members is compared in the methods that have both. The methods disagree on it if two put it in opposite orders, each by more than any stated margin, and it's otherwise too close to tell if one is within that margin. Signs are counted likewise. A percentage is null where the mean size is within the margin. Agreement between methods doesn't show that they're right.", "quantities": [{"quantity": "the barrier from the lowest earlier minimum on the surface to the saddle, in eV", "methods_and_checks": ["Plane-wave PAW DFT on slabs in the DFT code, with no zero-point terms. A learned potential proposed the structures, r²SCAN+rVV10 converged them, and any other method is a single point on those. This sort of step missed our check against measurements. Against 6 measured barriers to the desorption of H₂ from Si, Ge and diamond, and of HCl and HBr from Ge, with zero-point terms added and the lowest of our mechanisms for each, r²SCAN+rVV10 was off by 0.33 eV on average (15% of their mean size), and too high in 4. On the same structures the error was 0.34 eV (15%) in HSE06-D3(BJ), 0.43 eV (19%) in rev-vdW-DF2, 0.49 eV (21%) in RPBE. Of 8 differences over 0.3 eV between those cases, r²SCAN+rVV10 had the right sign in 8, and was off by 0.63 eV (39%) on average. Most of the references rest on desorption peaks with an assumed prefactor, and are uncertain by about 15%. The largest misses, on diamond, are each for one mechanism. RPBE has no dispersion term, so can put a state that dispersion binds, as it does a large adsorbed molecule, far too high. The methods' agreement is therefore also counted without it."], "members": [{"member": "Ge, at the two atoms of one dimer (Ge–H and Ge–H)", "r²SCAN+rVV10": 1.95, "HSE06-D3(BJ)": 2.01, "rev-vdW-DF2": 1.69, "RPBE": 1.76}, {"member": "Si, at the two atoms of one dimer (Si–H and Si–H)", "r²SCAN+rVV10": 2.48, "HSE06-D3(BJ)": 2.45, "rev-vdW-DF2": 2.32, "RPBE": 2.32}], "agreement": {"margin": 0.03, "all methods but RPBE": {"on_each_member's_sign": {"agree": 2, "disagree": 0}, "on_each_pair's_order": {"agree": 1, "disagree": 0}}, "all methods": {"on_each_member's_sign": {"agree": 2, "disagree": 0}, "on_each_pair's_order": {"agree": 1, "disagree": 0}}, "HSE06-D3(BJ) against r²SCAN+rVV10": {"on_each_member's_sign": {"agree": 2, "disagree": 0}, "on_each_pair's_order": {"agree": 1, "disagree": 0}, "mean_difference": 0.015, "mean_absolute_difference_as_percent_of_the_mean_size": 2.0, "mean_absolute_difference_in_changes_between_members_as_percent_of_their_mean_size": 17.0}, "rev-vdW-DF2 against r²SCAN+rVV10": {"on_each_member's_sign": {"agree": 2, "disagree": 0}, "on_each_pair's_order": {"agree": 1, "disagree": 0}, "mean_difference": -0.21, "mean_absolute_difference_as_percent_of_the_mean_size": 9.5, "mean_absolute_difference_in_changes_between_members_as_percent_of_their_mean_size": 18.9}, "RPBE against r²SCAN+rVV10": {"on_each_member's_sign": {"agree": 2, "disagree": 0}, "on_each_pair's_order": {"agree": 1, "disagree": 0}, "mean_difference": -0.175, "mean_absolute_difference_as_percent_of_the_mean_size": 7.9, "mean_absolute_difference_in_changes_between_members_as_percent_of_their_mean_size": 5.7}}}, {"quantity": "the largest rise on the whole way from the reactants to the products, any desorption included, in eV", "methods_and_checks": ["Plane-wave PAW DFT on slabs in the DFT code, with no zero-point terms. A learned potential proposed the structures, r²SCAN+rVV10 converged them, and any other method is a single point on those. This sort of step missed our check against measurements. Against 6 measured barriers to the desorption of H₂ from Si, Ge and diamond, and of HCl and HBr from Ge, with zero-point terms added and the lowest of our mechanisms for each, r²SCAN+rVV10 was off by 0.33 eV on average (15% of their mean size), and too high in 4. On the same structures the error was 0.34 eV (15%) in HSE06-D3(BJ), 0.43 eV (19%) in rev-vdW-DF2, 0.49 eV (21%) in RPBE. Of 8 differences over 0.3 eV between those cases, r²SCAN+rVV10 had the right sign in 8, and was off by 0.63 eV (39%) on average. Most of the references rest on desorption peaks with an assumed prefactor, and are uncertain by about 15%. The largest misses, on diamond, are each for one mechanism. RPBE has no dispersion term, so can put a state that dispersion binds, as it does a large adsorbed molecule, far too high. The methods' agreement is therefore also counted without it."], "members": [{"member": "Ge, at the two atoms of one dimer (Ge–H and Ge–H)", "r²SCAN+rVV10": 1.95, "HSE06-D3(BJ)": 2.01, "rev-vdW-DF2": 1.69, "RPBE": 1.76}, {"member": "Si, at the two atoms of one dimer (Si–H and Si–H)", "r²SCAN+rVV10": 2.48, "HSE06-D3(BJ)": 2.45, "rev-vdW-DF2": 2.32, "RPBE": 2.32}], "agreement": {"margin": 0.03, "all methods but RPBE": {"on_each_member's_sign": {"agree": 2, "disagree": 0}, "on_each_pair's_order": {"agree": 1, "disagree": 0}}, "all methods": {"on_each_member's_sign": {"agree": 2, "disagree": 0}, "on_each_pair's_order": {"agree": 1, "disagree": 0}}, "HSE06-D3(BJ) against r²SCAN+rVV10": {"on_each_member's_sign": {"agree": 2, "disagree": 0}, "on_each_pair's_order": {"agree": 1, "disagree": 0}, "mean_difference": 0.015, "mean_absolute_difference_as_percent_of_the_mean_size": 2.0, "mean_absolute_difference_in_changes_between_members_as_percent_of_their_mean_size": 17.0}, "rev-vdW-DF2 against r²SCAN+rVV10": {"on_each_member's_sign": {"agree": 2, "disagree": 0}, "on_each_pair's_order": {"agree": 1, "disagree": 0}, "mean_difference": -0.21, "mean_absolute_difference_as_percent_of_the_mean_size": 9.5, "mean_absolute_difference_in_changes_between_members_as_percent_of_their_mean_size": 18.9}, "RPBE against r²SCAN+rVV10": {"on_each_member's_sign": {"agree": 2, "disagree": 0}, "on_each_pair's_order": {"agree": 1, "disagree": 0}, "mean_difference": -0.175, "mean_absolute_difference_as_percent_of_the_mean_size": 7.9, "mean_absolute_difference_in_changes_between_members_as_percent_of_their_mean_size": 5.7}}}, {"quantity": "the reaction energy, in eV", "methods_and_checks": ["Plane-wave PAW DFT on slabs in the DFT code, with no zero-point terms. A learned potential proposed the structures, r²SCAN+rVV10 converged them, and any other method is a single point on those. This sort of step missed our check against measurements. Against 6 measured barriers to the desorption of H₂ from Si, Ge and diamond, and of HCl and HBr from Ge, with zero-point terms added and the lowest of our mechanisms for each, r²SCAN+rVV10 was off by 0.33 eV on average (15% of their mean size), and too high in 4. On the same structures the error was 0.34 eV (15%) in HSE06-D3(BJ), 0.43 eV (19%) in rev-vdW-DF2, 0.49 eV (21%) in RPBE. Of 8 differences over 0.3 eV between those cases, r²SCAN+rVV10 had the right sign in 8, and was off by 0.63 eV (39%) on average. Most of the references rest on desorption peaks with an assumed prefactor, and are uncertain by about 15%. The largest misses, on diamond, are each for one mechanism. RPBE has no dispersion term, so can put a state that dispersion binds, as it does a large adsorbed molecule, far too high. The methods' agreement is therefore also counted without it."], "members": [{"member": "Ge, at the two atoms of one dimer (Ge–H and Ge–H)", "r²SCAN+rVV10": 1.25, "HSE06-D3(BJ)": 1.21, "rev-vdW-DF2": 0.83, "RPBE": 0.7}, {"member": "Si, at the two atoms of one dimer (Si–H and Si–H)", "r²SCAN+rVV10": 2.13, "HSE06-D3(BJ)": 2.08, "rev-vdW-DF2": 1.85, "RPBE": 1.7}], "agreement": {"margin": 0.03, "all methods but RPBE": {"on_each_member's_sign": {"agree": 2, "disagree": 0}, "on_each_pair's_order": {"agree": 1, "disagree": 0}}, "all methods": {"on_each_member's_sign": {"agree": 2, "disagree": 0}, "on_each_pair's_order": {"agree": 1, "disagree": 0}}, "HSE06-D3(BJ) against r²SCAN+rVV10": {"on_each_member's_sign": {"agree": 2, "disagree": 0}, "on_each_pair's_order": {"agree": 1, "disagree": 0}, "mean_difference": -0.045, "mean_absolute_difference_as_percent_of_the_mean_size": 2.7, "mean_absolute_difference_in_changes_between_members_as_percent_of_their_mean_size": 1.1}, "rev-vdW-DF2 against r²SCAN+rVV10": {"on_each_member's_sign": {"agree": 2, "disagree": 0}, "on_each_pair's_order": {"agree": 1, "disagree": 0}, "mean_difference": -0.35, "mean_absolute_difference_as_percent_of_the_mean_size": 20.7, "mean_absolute_difference_in_changes_between_members_as_percent_of_their_mean_size": 15.9}, "RPBE against r²SCAN+rVV10": {"on_each_member's_sign": {"agree": 2, "disagree": 0}, "on_each_pair's_order": {"agree": 1, "disagree": 0}, "mean_difference": -0.49, "mean_absolute_difference_as_percent_of_the_mean_size": 29.0, "mean_absolute_difference_in_changes_between_members_as_percent_of_their_mean_size": 13.6}}}]}